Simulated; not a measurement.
{"formula": "La2RuGa2", "space_group": "C2/m", "property": "electric field gradients and quadrupole couplings", "method": {"name": "r²SCAN", "program": "dft", "known_error": "In our tests on 74 crystals, 83 quadrupole couplings of various elements lay typically 10% from the measured ones, and within 25% four times in five, though small ones can be far off."}, "notes": ["The gradients are for atoms at rest. Vzz is the tensor's principal value of largest size. A coupling is the size of eQVzz/h, for the isotope's tabulated quadrupole moment Q (Stone, IAEA, INDC(NDS)-0833, 2021). A site's number counts its element's sites in the structure's order."], "caution": "Some of these results are doubtful; see the notes after them.", "structure": {"cell": {"a": 10.57, "b": 4.641, "c": 10.498, "beta": 115.31}, "sites": [["La", "4i", 0.0902, 0, 0.3857], ["La", "4i", 0.3299, 0, 0.8286], ["Ru", "4i", 0.3436, 0, 0.1156], ["Ga", "4i", 0.0893, 0, 0.9361], ["Ga", "4i", 0.3892, 0, 0.3755]], "relaxed_in": "r²SCAN", "starting_structure": "a calculated one from the Alexandria database"}, "values": {"sites": {"La1": {"Vzz_1e21_V_per_m2": -7.95, "asymmetry": 0.84, "isotope": "139La", "quadrupole_coupling_size_MHz": 39.6, "highest_NQR_line_MHz": 7.84}, "La2": {"Vzz_1e21_V_per_m2": 10.8, "asymmetry": 0.77, "isotope": "139La", "quadrupole_coupling_size_MHz": 53.8, "highest_NQR_line_MHz": 10.8}, "Ru": {"Vzz_1e21_V_per_m2": 3.5, "asymmetry": 0.19, "isotope": "101Ru", "quadrupole_coupling_size_MHz": 38.9, "highest_NQR_line_MHz": 11.6}, "Ga1": {"Vzz_1e21_V_per_m2": 4.99, "asymmetry": 0.57, "Vzz_axis": "at 78° to its shortest bond (to Ru)", "isotope": "69Ga", "quadrupole_coupling_size_MHz": 20.6, "highest_NQR_line_MHz": 10.9}, "Ga2": {"Vzz_1e21_V_per_m2": 2.71, "asymmetry": 0.53, "Vzz_axis": "at 88° to its shortest bond (to Ru)", "isotope": "69Ga", "quadrupole_coupling_size_MHz": 11.2, "highest_NQR_line_MHz": 5.85}}}, "ground_state": {"method": "r²SCAN", "program": "dft", "energy_above_hull_meV_per_atom": 56, "magnetic_order": "none"}, "notes_on_the_results": {"notes": ["By Löwdin's projections, Ga1's p orbital along the axis of Vzz holds 0.70 electrons, and the two across it 0.74 each on average; Ga2's p orbital along the axis of Vzz holds 0.76 electrons, and the two across it 0.78 each on average. These counts move charge from anions to cations, so they compare only between sites with like neighbours, and to about 0.03 electron. In our tests an imbalance of under 0.2 electron followed the gradient poorly.", "At La1, La2 and Ru, a coarser mesh of k-points may change the gradient by up to a quarter, or by 0.04 × 10²¹ V/m² where it is small.", "Where the asymmetry is near 1, Vzz's sign and axis say little."]}, "run_times": {"this_property": ["r²SCAN single point with electric field gradients, 2 runs (10 atoms): 33 s (960 k-points) and 45 s (1,920 k-points) on 16 vCPUs (AMD EPYC).", "r²SCAN single point (10 atoms, 450 k-points): 22 s on 16 vCPUs (AMD EPYC).", "Together these used 27 vCPU-minutes."]}}